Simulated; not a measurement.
{"formula": "Cu2GaAlSe4", "space_group": "I-42m", "property": "point defect", "of": {"defect": "Si on Ga's site"}, "method": {"name": "DD-RSH-CAM supercell at one k-point, with the atoms held where r²SCAN left them after a search in PBEsol, and corrected for its size", "program": "VASP 6.6.1, with our DFT code for the band gap and the permittivities, and pydefect 0.10.1 for the correction", "known_error": "Seventeen donors' levels were 0.19 eV from measured ones on average, but the six deeper than 0.1 eV were 0.4 off and the worst 1.7."}, "notes": ["Charges from +1 to −1 were calculated, in a supercell of 48 atoms whose images lie 10.4 Å apart. There, at one mean-value k-point, away from Γ, VASP relaxed eleven defect structures with PBEsol, and then, with r²SCAN, the best at each charge that the defect held. A relaxation stops, often at its first step in the second functional, once it is predicted to gain under 4 meV more in the first or 8 meV in the second, and that gain is counted. One that runs out of steps may have up to 50 meV left. The size correction (after Kumagai and Oba) uses a static permittivity of 9.9 to 10.7 by axis.", "Only the nearest neighbours are listed, so longer bonds may be left out.", "The remaining notes are on the crystal's structure and ground state.", "r²SCAN puts Cu's and Ag's filled d levels too high, so such a compound's gap is typically 0.6 to 1.1 eV too narrow, and can close."], "caution": "Some of these results are doubtful; see the notes after them.", "values": {"host_band_gap_eV": 1.91, "stable_charges": [1, 0], "transition_levels": [{"charges": "+1/0", "above_valence_band_eV": null, "below_conduction_band_eV": null}]}, "structure": {"cell": {"a": 5.542, "c": 11.294}, "sites": [["Cu", "4d", 0, 0.5, 0.25], ["Ga", "2a", 0, 0, 0], ["Al", "2b", 0, 0, 0.5], ["Se", "8i", 0.2481, 0.2481, 0.3728]], "relaxed_in": "r²SCAN", "starting_structure": "a calculated one from the Alexandria database"}, "ground_state": {"method": "r²SCAN", "program": "our DFT code", "energy_above_hull_meV_per_atom": 13, "magnetic_order": "none"}, "notes_on_the_results": {"notes": ["VASP then ran DD-RSH-CAM on three of the defect's structures and on the perfect cell, with the atoms held. Those are the states that were stable in r²SCAN or might become so, and the hybrid hasn't tested any other charge. The valence-band top is the perfect cell's highest level, moved by r²SCAN's step from its k-point to the true top, and the gap of 1.9 eV is DD-RSH-CAM's by our DFT code. DD-RSH-CAM's share of exact exchange falls from 100% at short range to 12% at long range, which is the inverse of the crystal's electronic permittivity, and is half way between at 0.4 Å. In our tests DD-RSH-CAM gives Cu₂O its measured gap, but makes those of CuCl, CuBr and CuI 0.5 to 0.8 eV too wide.", "A carrier that is widely spread in r²SCAN isn't shown to be localised in the hybrid. In so small a cell its exchange with itself and the size correction then make its level too deep, so that isn't settled.", "As the Fermi level rises through the gap, the defect's charge goes from +1 to 0. (+1/0) isn't settled, and came out 1.78 eV above the valence-band top and 0.12 eV below the conduction-band bottom. No negative state was found to be stable in the gap (though the crossing (0/−1) lies only 0.12 eV inside the conduction band).", "Counting from the valence-band top, the study from r²SCAN's energies, in HSE06's gap of 1.4 eV, has (+1/0) shallow, about 0.018 eV from the conduction-band bottom by a hydrogen-like model.", "At a charge of +1, it has 4 Se at 2.34 Å, where Ga had 4 Se at 2.44 Å. At a charge of 0, with one unpaired electron and 62% of the atoms' spin on one Si and two Se, it has 4 Se at 2.45 Å, where Ga had 4 Se at 2.44 Å.", "The remaining notes are on the crystal's structure and ground state.", "Another structure of this formula, one from the Materials Project in space group I-4, lies 12 meV per atom below the crystal."]}, "run_times": {"this_property": ["Our DFT code, r²SCAN DFPT permittivity and Born charges with their ground state (8 atoms, 245 k-points, further k-points of its own for the field's response): 50 s on 16 vCPUs (AMD EPYC).", "Our DFT code, RPA@r²SCAN dielectric matrix at one q-point with its ground state (8 atoms, 4 k-points, 723 empty bands, 150 eV screening cutoff): 15 s on 16 vCPUs (AMD EPYC).", "Our DFT code, DD-RSH-CAM single point (8 atoms, 5×5×5 k-mesh): 58 s on 16 vCPUs (AMD EPYC).", "Our DFT code, DD-RSH-CAM's screened stand-in single point with band energies (8 atoms, 5×5×5 k-mesh, bands at 1 k-point): 77 s on 16 vCPUs (AMD EPYC).", "Our DFT code, r²SCAN single point (8 atoms, 75 k-points): 7 s on 4 vCPUs (AMD EPYC).", "Our DFT code, HSE06 single point with band energies (8 atoms, 5×5×5 k-mesh, bands at 1 k-point): 75 s on 16 vCPUs (AMD EPYC).", "Our DFT code, r²SCAN single point with band energies (8 atoms, 147 k-points, bands at 4 k-points): 8 s on 4 vCPUs (AMD EPYC).", "Our DFT code, r²SCAN DFPT Γ-point phonons, permittivity and Born charges with their ground state (8 atoms, 245 k-points, further k-points of its own for the field's response): 2.5 min on 16 vCPUs (Intel Xeon).", "pydefect, finite-size charge corrections, 13 runs: 2 to 3 s each on 4 vCPUs, summing to 27 s.", "Its runs, timed or not, include those on the perfect crystal, and the semilocal search for the defect's structures."]}}